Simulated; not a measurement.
{"material": "amorphous B₆₁Si₂₃Y₁₆ oxide", "nominal_atomic_percent": {"B": 23.33, "O": 61.76, "Si": 8.8, "Y": 6.12}, "how_its_cells_were_made": "The learned potential PET-MAD-S 1.6 cooled 6 melts of about 102 atoms (starting temperature 3600 to 4400 K) at 99 to 120 K/ps, with its pressure corrected to DFT's, to 45% of their starting temperature, and then to 300 K in a few ps. VASP, in r²SCAN+rVV10 without spin, then relaxed each glass's atoms and volume at 0 K. Springs kept the hot anions from pairing. So fast a quench leaves more disorder than a real glass has, and the composition may really crystallise or unmix.", "caution": "Some of these results are doubtful; see the notes after them.", "cell": "Number 4 of 6. One cell's values scatter about the glass's.", "atoms_in_the_cell": {"B": 24, "O": 63, "Si": 9, "Y": 6}, "structure": {"method": "A learned potential's quench, last relaxed in r²SCAN+rVV10 by our DFT code.", "cubic_cell_side_angstrom": 10.779, "positions_angstrom": {"B": [[7.64, 6.52, 0.57], [2.2, 7.34, 9.67], [10.58, 6.6, 3.17], [8.58, 5.08, 3.33], [8.38, 10.21, 4.33], [4.53, 10.46, 1.65], [4.62, 4.45, 4.16], [8.74, 8.04, 7.9], [6.67, 0.13, 2.78], [3.28, 0.58, 10.34], [4.45, 6.53, 2.85], [2.07, 6.21, 2.25], [9.37, 6.25, 9.56], [5.37, 1.89, 4.12], [2.87, 3.04, 7.8], [3.43, 2.78, 0.37], [0.84, 3.89, 6.94], [1.7, 3.67, 1.89], [10.68, 9.67, 7.99], [9.24, 3.78, 9.45], [0.89, 10.22, 10.13], [6.93, 6.98, 2.96], [7.57, 0.29, 9.34], [10.68, 9.69, 3.87]], "O": [[1.96, 10.74, 0.06], [2.82, 10.46, 6.15], [8.01, 1.06, 8.32], [2.46, 2.69, 1.38], [1.4, 5.05, 6.49], [3.66, 10.62, 9.18], [0.88, 6.91, 2.25], [7.65, 7.71, 3.97], [8.58, 3.77, 2.55], [7.45, 7.93, 8.49], [8.73, 7.85, 6.43], [5.51, 7.32, 2.94], [6.35, 1.36, 3.31], [3.49, 2.05, 7.1], [0.49, 9.19, 6.81], [7.49, 7.43, 1.6], [9.56, 5.89, 2.65], [6.12, 7.73, 6.22], [7.44, 9.88, 5.26], [4.16, 4.9, 5.29], [1.48, 3.01, 7.73], [3.18, 2.01, 10.04], [4.53, 3.59, 0.46], [3.61, 9.91, 2.43], [8.89, 4.77, 4.73], [2.32, 7.75, 5.93], [5.43, 6.06, 8.12], [6.86, 5.47, 0.26], [2.2, 4.95, 1.86], [0.67, 10.47, 8.79], [9.59, 6.84, 8.35], [0.49, 3.43, 2.47], [0.11, 9.35, 0.06], [5.3, 3.25, 3.91], [5.92, 10.22, 1.94], [8.2, 3.74, 8.55], [9.82, 2.32, 4.29], [9.52, 1.55, 1.67], [9.68, 2.66, 10.09], [9.69, 10.16, 4.68], [8.76, 6.96, 10.58], [8.4, 0.26, 10.51], [5.22, 0.01, 7.1], [7.98, 10.45, 3.01], [9.43, 9.24, 8.33], [1.21, 9.6, 4.31], [1.88, 6.92, 8.52], [2.53, 7.72, 0.04], [3.16, 6.99, 2.61], [5.98, 2.7, 7.92], [4.56, 1.17, 4.88], [9.8, 4.98, 9.79], [4.6, 5.14, 2.95], [10.69, 7.06, 4.4], [7.99, 2.61, 6.15], [4.32, 0.47, 0.58], [4.9, 8.52, 8.41], [10.46, 9.37, 2.58], [7.21, 5.56, 3.11], [3.53, 4.15, 8.27], [7.26, 2.52, 0.37], [10.3, 3.63, 6.62], [6.41, 10.4, 9.42]], "Si": [[1.83, 9.27, 5.81], [7.46, 8.25, 5.46], [4.0, 0.76, 6.35], [7.51, 2.48, 7.69], [9.84, 2.75, 2.73], [8.68, 1.82, 0.28], [9.24, 3.36, 5.43], [6.04, 7.52, 7.85], [5.03, 10.14, 8.57]], "Y": [[1.82, 9.07, 1.75], [5.52, 4.19, 9.31], [6.35, 3.86, 1.84], [8.95, 9.17, 1.03], [3.41, 5.99, 6.94], [0.13, 6.84, 6.43]]}}, "density": {"method": "The volume that VASP's r²SCAN+rVV10 gave after the learned potential's quench.", "known_error": "It was 4% from the measured density (root mean square) in 45 oxide glasses and dense films.", "g_per_cm3": 2.72}, "thermal_conductivity": {"method": "Calculated by the harmonic theory of Allen and Feldman, in r²SCAN+rVV10 without spin, by our plane-wave PAW DFT code. That relaxed the cell's atoms again at its volume, to 0.003 eV/Å, and found its force constants by perturbation theory, at 500 eV and Γ. They were interpolated to 4×4×4 wavevectors, with the long-ranged forces of the Born charges. A mode's diffusivity sums its couplings to the others by the heat flux, and we gave that sum's delta function a Gaussian's standard deviation of 1.7 meV, which is four spacings of the lower half of the modes. The modes have Bose–Einstein statistics, and the structure is frozen at every temperature. Anharmonicity, the long free paths of sound waves, any electrons' heat and a film's interfaces are left out.", "known_error": "It usually reads low, and it failed its check on films. For about 55 bulk oxide glasses at room temperature, it gave a median 0.8 of the measured value, and 0.65 to 1.1 for eight in ten. About a quarter of those were measured as diffusivities, which we multiplied by our own heat capacities. For 19 oxide and nitride films the median was 0.8 too, but that range was 0.5 to 1.6, and it predicted the changes between one laboratory's films no better than assuming none. In–Zn and In–Ga–Zn oxides read 0.45 to 0.75, and no oxide of Hf or Zr could be checked. Other temperatures are nearly unchecked, and the cold values can be much lower still, as Si₃N₄'s was at 100 K.", "at_300_k_w_per_m_k": 0.705, "along_x_y_and_z_at_300_k_w_per_m_k": [0.824, 0.575, 0.716], "by_temperature_w_per_m_k": {"100 K": 0.371, "150 K": 0.493, "200 K": 0.582, "250 K": 0.65, "300 K": 0.705, "400 K": 0.787, "500 K": 0.843, "600 K": 0.882}}, "dielectric_response": {"method": "Perturbation theory in r²SCAN+rVV10 by our DFT code, on a shifted 2×2×2 mesh, with the ions' part from the harmonic modes at Γ. One soft mode can dominate that part in a cell.", "known_error": "These weren't themselves checked against measurements. In 356 oxide cells both constants were a median 2% above those of a method in VASP, whose static constant erred by about 25% against measured oxides. That one was 1.6 to 1.8 times too high for five of nine films with much La or Zr, and only 0.4 to 0.6 of the four highest measured constants, those of Nb₂O₅, SrTa₂O₆, LaLuO₃ and a bismuth borate.", "electronic_dielectric_constant": 2.53, "static_dielectric_constant": 5.75, "mean_born_charges_e": {"B": 2.3, "O": -1.69, "Si": 3.27, "Y": 3.62}}, "notes_on_the_results": {"caution": ["In this cell, as last relaxed in r²SCAN+rVV10 by our DFT code, boron has only two neighbours within 2 Å at 1 of 24 sites. The learned potential's fast quench often leaves such atoms, which a real glass needn't have. In r²SCAN+rVV10, cells with them typically have a harmonic mode at 1,800 to 2,100 cm⁻¹, which cells without them lack."]}, "run_times": ["r²SCAN+rVV10 relaxation, perturbation theory with a field and Allen–Feldman sums in our DFT code (102 atoms): 376 s on 16 vCPUs (AMD EPYC)."]}